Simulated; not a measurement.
{"formula": "Zr6PdSb2", "space_group": "P-62m", "property": "optical response and colour of a metal", "method": {"name": "r²SCAN", "program": "dft", "known_error": "In our tests on 21 metals, its reflectance near 633 nm missed the measured one by 4 percentage points in the median, but by 19 to 28 in copper, TiN and AuAl₂, and in an earlier test by 38 in VN."}, "notes": ["The spectrum is that of independent particles, without local fields or spin–orbit coupling. The free electrons' damping isn't calculated, but taken as 0.1 eV. The transitions between bands are smeared by 0.1 eV, and their lifetimes, which would smooth peaks and dips, are left out.", "A reflectance is a flat surface's at normal incidence, and the colour is that of its mirror reflection in daylight. They and ε are means over polarisations. The film is free-standing and has that mean ε, and the sunlight is AM1.5G. The sphere is far smaller than the wavelength, and a value for a range is a mean over photon energy.", "The lowest plasmon is taken as the first energy at which ε₁ rises through zero with an ε₂ under 2, or under 5 if that zero is sharp. The strongest peak of energy loss can lie far higher. Over 8 eV ε₁ often grazes zero, so the plasmon can be many eV wide, and another zero could have counted. Its energy hasn't been tested against measurement."], "values": {"unscreened_plasma_energy_of_free_electrons_eV": 3.21, "least_unscreened_plasma_energy_over_polarisations_eV": 1.79, "polarisation_of_plasmon_and_onset": "along c", "lowest_plasmon_eV": 16.54, "interband_onset_eV": null, "reflectance_percent": {"450 nm": 49, "550 nm": 54, "633 nm": 53, "650 nm": 53}, "permittivity_at_633_nm": {"ε1": 2.6, "ε2": 21}, "interband_ε2": {"0.5 eV": 41, "0.75 eV": 33, "1 eV": 32, "1.25 eV": 36, "1.5 eV": 32, "2 eV": 21, "3 eV": 12, "5 eV": 9.6}, "colour_CIELAB": {"L*": 78, "a*": 0, "b*": 5, "C*": 5}, "sunlight_absorbed_by_an_opaque_piece_percent": 44, "daylight_through_a_10_nm_film_percent": 24, "width_of_hyperbolic_range_eV": 0.0, "absorption_of_a_small_sphere_in_water_um2_per_um3": {"400 to 700 nm": 16, "700 to 1350 nm": 4.4}, "mean_interband_ε2_from_800_to_2500_nm": 34}, "structure": {"cell": {"a": 7.852, "c": 3.705}, "sites": [["Zr", "3f", 0.4064, 0, 0], ["Zr", "3g", 0.7497, 0, 0.5], ["Pd", "1a", 0, 0, 0], ["Sb", "2d", "1/3", "2/3", 0.5]], "relaxed_in": "r²SCAN", "starting_structure": "a calculated one from the Open Quantum Materials Database"}, "ground_state": {"method": "r²SCAN", "program": "dft", "energy_above_hull_meV_per_atom": 0, "magnetic_order": "none"}, "notes_on_the_results": {"notes": ["The free electrons' plasma energy is 3.21 eV (1.8 across c and 4.9 along c). The plasmon is given for light polarised along c, where the crystal conducts best. That polarisation's ε₁ first rises through zero at 0.99 eV, but with an ε₂ of 24 that is too damped to count as a plasmon. The lowest zero that is sharp, or has little loss, is the plasmon at 16.54 eV.", "Up to 8 eV, the mean ε₂ of the transitions between bands has local peaks of 37 at 1.3 eV and 14 at 4.2 eV. For light polarised along c, the ε₂ of the transitions between bands is already over 1 at 0.3 eV, the lowest energy that is looked at, so no onset is given. A clear window, in which it stays under 1 just above the plasmon, is looked for only where the plasmon lies under 5 eV.", "At 633 nm, by axis, ε is 6.1 + 21i across c and −4.3 + 20i along c. Depending on the polarisation, it reflects 51% across c and 58% along c, a contrast of 7 points.", "The absorption of a small sphere of it in water has no strong, clear peak between 0.5 and 5 eV, but rises to 54 μm² per μm³ by 5 eV. The sphere's plasmon needs ε₁ near −3.5 and a small ε₂.", "From 1.45 eV to 2.59 eV, ε₁ is negative for one polarisation and positive for another, and that is the widest of several such stretches. But to count as hyperbolic it has to be larger in size than ε₂ in both, and no such range is 0.05 eV wide. Within that stretch it comes nearest at 1.88 eV, where ε is 4.9 + 20i across c and −4.8 + 20i along c."]}, "run_times": {"this_property": ["r²SCAN single point with independent-particle optics (9 atoms, 432 k-points, 154 bands, k·p interpolation between the k-points): 2.0 min on 4 vCPUs (AMD EPYC)."]}}